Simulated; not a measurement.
{"formula": "Sr3Ir2O7", "space_group": "P2/c", "property": "altermagnetism and spin splitting", "method": {"name": "r²SCAN", "program": "dft", "known_error": "Its classing of a given order agreed with a second analysis for all 137 antiferromagnets in our tests, so it is as sure as the calculated order and structure."}, "notes": ["These values belong to the calculated collinear order, which may well not be the real one, and another order would have others.", "The values leave out spin–orbit coupling.", "The remaining notes are on the crystal's structure and ground state.", "With spin–orbit coupling a gap in r²SCAN is usually too narrow, so it needn't be nearer the real one than the gap without.", "The magnetic orders were compared without spin–orbit coupling, which is strong on Ir, and can change which is lowest.", "r²SCAN can choose the wrong magnetic order, or give one to a crystal that really has none."], "caution": "The crystal's structure or ground state is in some doubt; see the notes after the results.", "structure": {"cell": {"a": 10.825, "b": 5.516, "c": 5.496, "beta": 104.43}, "sites": [["Sr", "2e", 0, 0.2436, 0.25], ["Sr", "4g", 0.3744, 0.251, 0.4415], ["Ir", "4g", 0.1947, 0.2517, 0.8459], ["O", "2e", 0, 0.7717, 0.25], ["O", "4g", 0.1886, 0.4418, 0.5357], ["O", "4g", 0.1975, 0.0587, 0.1551], ["O", "4g", 0.388, 0.2555, 0.9416]], "relaxed_in": "r²SCAN", "starting_structure": "a calculated one from the Materials Project"}, "values": {"is_altermagnet": false, "largest_spin_moment_within_a_sphere_μB": 0.35}, "measured": ["Measured on Sr3Ir2O7 (Ccce): ordered moment 0.36 μB (for Ir).", "Measured on Sr3Ir2O7 (bilayer Ruddlesden-Popper, Ccce): ordered moment 0.35 μB (single crystal, for Ir, single-crystal neutron diffraction)."], "ground_state": {"method": "r²SCAN", "program": "dft", "energy_above_hull_meV_per_atom": 30, "magnetic_order": "antiferromagnetic"}, "notes_on_the_results": {"notes": ["In the calculated order, spins are parallel out to 3.88 Å, and opposed in all of the Ir–Ir pairs at 3.91 Å and in all at 4.08 Å. The real crystal's pattern can be another.", "It isn't an altermagnet, since a translation takes one spin's atoms to the other's, which makes the two spins' bands the same at every k-point. None of the orders that were searched is one.", "The remaining notes are on the crystal's structure and ground state.", "The crystal's relaxation began in space group Ccce with 24 atoms in the primitive cell, and didn't keep that symmetry.", "Without a U, the gap in r²SCAN of a compound with moments on an open d shell can be several times too narrow.", "Spin–orbit coupling takes the ground state's largest spin moment from 0.35 to 0.12 μB."]}}